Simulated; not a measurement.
{"material": "amorphous Dy₀.₇La₀.₃O₁.₅ on 4H-SiC", "family": "amorphous insulators on GaN and silicon carbide", "design": {"channel": "4H-SiC", "host": "Dy", "guest": "La", "share": 0.3, "nitrogen": 0}, "what": "one periodic stack of partly crystallised Dy₀.₇La₀.₃O₁.₅ and 4H-SiC(0001), with two interfaces", "formula": "Dy25La11C120H24O66Si120", "method": "Quenched from the melt with the learned potential PET-MAD, and partly relaxed in r²SCAN (our DFT code) with the channel's inner planes held. The barriers use this stack's line-up, HSE06 edges for the channel, and dielectric-dependent PBE0 edges for the vibrating glass. The channel is two mirrored halves, whose backs are capped with hydrogen and face each other across a gap.", "check_against_measurements": {"summary": "Barriers for holes were compared with 18 photoemission values from three groups, mostly of simple oxides on GaN. A change of insulator within one group's values was 0.63 eV off, against 1.03 eV for predicting no change, but among the metal oxides alone it was hardly better than predicting no change. Barriers for electrons failed the same check (1.6 eV off, no better than no change), and oxynitrides, the interface's own dipole and the other properties are unchecked.", "properties": {"barrier for holes": {"bar": "missed, with an error in a change of 0.63 eV, where 0.5 was allowed and predicting no change gives 1.03", "least_change_taken_as_resolved": "0.65 eV"}}, "failed": {"barrier for electrons": "an error in a change of 1.63 eV, against a bar of 0.50 and 1.60 for predicting no change"}}, "known_limit": "Against 12 measured cases on GaN and SiC, ten of this method's conduction edges were within about 0.8 eV, as often high as low. MgO's was about 3 eV too low, and that of an oxide of Al and Ti 1.5 eV too high. So a change in the barrier for electrons between insulators was no better than predicting none. Where our DFT code holds a lanthanide's 4f shell in the core, it uses pslibrary's PAW files with an added f projector. That projector was set by agreement with VASP, so a repeat in VASP isn't wholly independent.", "caveats": ["The learned potential treated Dy as Y. DFT has Dy with its 4f shell in the core, so the edges leave out any 4f levels.", "By our own rule, a cell is partly crystallised if its cations' strongest Bragg peak is over half a perfect crystal's. Glassy ones have 0.15 to 0.4 of it, and some lie between.", "The hybrid's gaps of these glasses can miss those of real films by about 2 eV either way. Silica's is 9.9 eV against a measured 8.9 (Afanas'ev and Stesmans, 2000), and MgO's barriers on GaN are 2.3 eV for holes and 0.1 for electrons, against a measured 1.2 and 2.8 (Supardan and colleagues, 2019)."], "caution": "Some of these results are doubtful; see the notes after them.", "quench_ps": 13.8, "partly_crystallised": true, "strongest_bragg_peak_of_the_cations": 0.638, "barriers_ev": {"electrons": -0.392, "holes": 2.725}, "r2scan_gap_at_one_k_point_ev": 1.74, "largest_force_left_ev_angstrom": 0.131, "structure_from_learned_potential": {"lattice_angstrom": [[9.228, 5.328, 0.0], [-9.228, 5.328, 0.0], [0.0, 0.0, 45.722]], "sites_fractional": [["Si", 0.0047, 0.5072, 0.5984], ["Si", 0.1711, 0.8387, 0.5995], ["Si", 0.999, 0.9988, 0.5991], ["Si", 0.1674, 0.337, 0.6003], ["Si", 0.3361, 0.6739, 0.5991], ["Si", 0.3333, 0.1702, 0.6002], ["Si", 0.4983, 0.5042, 0.6007], ["Si", 0.6682, 0.8353, 0.6008], ["Si", 0.5036, 0.0032, 0.5993], ["Si", 0.6664, 0.34, 0.5995], ["Si", 0.8399, 0.6699, 0.5992], ["Si", 0.8343, 0.1689, 0.5998], ["C", 0.1699, 0.6724, 0.585], ["C", 0.3371, 0.0049, 0.586], ["C", 0.1661, 0.1689, 0.5863], ["C", 0.3332, 0.5036, 0.586], ["C", 0.5043, 0.8374, 0.5856], ["C", 0.4991, 0.3373, 0.5862], ["C", 0.669, 0.6689, 0.587], ["C", 0.8329, 0.0017, 0.5861], ["C", 0.6687, 0.1718, 0.5862], ["C", 0.835, 0.5021, 0.5852], ["C", 0.0037, 0.8361, 0.585], ["C", 0.0008, 0.3359, 0.5862], ["Si", 0.1672, 0.6678, 0.5441], ["Si", 0.3339, 0.0008, 0.5445], ["Si", 0.1666, 0.1672, 0.5447], ["Si", 0.3332, 0.5003, 0.5447], ["Si", 0.501, 0.834, 0.5444], ["Si", 0.4996, 0.334, 0.5447], ["Si", 0.6668, 0.667, 0.545], ["Si", 0.8328, 0.0001, 0.5446], ["Si", 0.667, 0.1676, 0.5446], ["Si", 0.8334, 0.5002, 0.5442], ["Si", 0.0007, 0.8337, 0.5441], ["Si", 0.0001, 0.3335, 0.5445], ["C", 0.1667, 0.5, 0.5306], ["C", 0.3333, 0.8333, 0.5306], ["C", 0.1667, 1.0, 0.5306], ["C", 0.3333, 0.3333, 0.5306], ["C", 0.5, 0.6667, 0.5306], ["C", 0.5, 0.1667, 0.5306], ["C", 0.6667, 0.5, 0.5306], ["C", 0.8333, 0.8333, 0.5306], ["C", 0.6667, 1.0, 0.5306], ["C", 0.8333, 0.3333, 0.5306], ["C", 0.0, 0.6667, 0.5306], ["C", 0.0, 0.1667, 0.5306], ["Si", 0.1667, 0.5, 0.4892], ["Si", 0.3333, 0.8333, 0.4892], ["Si", 0.1667, 1.0, 0.4892], ["Si", 0.3333, 0.3333, 0.4892], ["Si", 0.5, 0.6667, 0.4892], ["Si", 0.5, 0.1667, 0.4892], ["Si", 0.6667, 0.5, 0.4892], ["Si", 0.8333, 0.8333, 0.4892], ["Si", 0.6667, 1.0, 0.4892], ["Si", 0.8333, 0.3333, 0.4892], ["Si", 0.0, 0.6667, 0.4892], ["Si", 0.0, 0.1667, 0.4892], ["C", 0.1667, 0.6667, 0.4754], ["C", 0.3333, 0.0, 0.4754], ["C", 0.1667, 0.1667, 0.4754], ["C", 0.3333, 0.5, 0.4754], ["C", 0.5, 0.8333, 0.4754], ["C", 0.5, 0.3333, 0.4754], ["C", 0.6667, 0.6667, 0.4754], ["C", 0.8333, 0.0, 0.4754], ["C", 0.6667, 0.1667, 0.4754], ["C", 0.8333, 0.5, 0.4754], ["C", 0.0, 0.8333, 0.4754], ["C", 0.0, 0.3333, 0.4754], ["Si", 0.1667, 0.6667, 0.4341], ["Si", 0.3333, 0.0, 0.4341], ["Si", 0.1667, 0.1667, 0.4341], ["Si", 0.3333, 0.5, 0.4341], ["Si", 0.5, 0.8333, 0.4341], ["Si", 0.5, 0.3333, 0.4341], ["Si", 0.6667, 0.6667, 0.4341], ["Si", 0.8333, 0.0, 0.4341], ["Si", 0.6667, 0.1667, 0.4341], ["Si", 0.8333, 0.5, 0.4341], ["Si", 0.0, 0.8333, 0.4341], ["Si", 0.0, 0.3333, 0.4341], ["C", 1.0, 0.5, 0.4205], ["C", 0.1667, 0.8333, 0.4205], ["C", 0.0, 0.0, 0.4205], ["C", 0.1667, 0.3333, 0.4205], ["C", 0.3333, 0.6667, 0.4205], ["C", 0.3333, 0.1667, 0.4205], ["C", 0.5, 0.5, 0.4205], ["C", 0.6667, 0.8333, 0.4205], ["C", 0.5, 1.0, 0.4205], ["C", 0.6667, 0.3333, 0.4205], ["C", 0.8333, 0.6667, 0.4205], ["C", 0.8333, 0.1667, 0.4205], ["Si", 1.0, 0.5, 0.3791], ["Si", 0.1667, 0.8333, 0.3791], ["Si", 0.0, 0.0, 0.3791], ["Si", 0.1667, 0.3333, 0.3791], ["Si", 0.3333, 0.6667, 0.3791], ["Si", 0.3333, 0.1667, 0.3791], ["Si", 0.5, 0.5, 0.3791], ["Si", 0.6667, 0.8333, 0.3791], ["Si", 0.5, 1.0, 0.3791], ["Si", 0.6667, 0.3333, 0.3791], ["Si", 0.8333, 0.6667, 0.3791], ["Si", 0.8333, 0.1667, 0.3791], ["C", 0.1667, 0.6667, 0.3653], ["C", 0.3333, 0.0, 0.3653], ["C", 0.1667, 0.1667, 0.3653], ["C", 0.3333, 0.5, 0.3653], ["C", 0.5, 0.8333, 0.3653], ["C", 0.5, 0.3333, 0.3653], ["C", 0.6667, 0.6667, 0.3653], ["C", 0.8333, 0.0, 0.3653], ["C", 0.6667, 0.1667, 0.3653], ["C", 0.8333, 0.5, 0.3653], ["C", 0.0, 0.8333, 0.3653], ["C", 0.0, 0.3333, 0.3653], ["H", 0.1667, 0.6667, 0.3419], ["H", 0.3333, 0.0, 0.3419], ["H", 0.1667, 0.1667, 0.3419], ["H", 0.3333, 0.5, 0.3419], ["H", 0.5, 0.8333, 0.3419], ["H", 0.5, 0.3333, 0.3419], ["H", 0.6667, 0.6667, 0.3419], ["H", 0.8333, 0.0, 0.3419], ["H", 0.6667, 0.1667, 0.3419], ["H", 0.8333, 0.5, 0.3419], ["H", 0.0, 0.8333, 0.3419], ["H", 0.0, 0.3333, 0.3419], ["Si", 0.995, 0.4955, 0.9984], ["Si", 0.1685, 0.836, 0.9992], ["Si", 0.0036, 0.0049, 0.9989], ["Si", 0.1722, 0.3363, 1.0], ["Si", 0.3358, 0.6648, 0.0], ["Si", 0.3337, 0.1714, 0.0014], ["Si", 0.5075, 0.4975, 0.0006], ["Si", 0.668, 0.8319, 0.999], ["Si", 0.4977, 0.9987, 0.0004], ["Si", 0.6613, 0.3255, 0.0002], ["Si", 0.8385, 0.6709, 0.9995], ["Si", 0.8309, 0.1655, 0.0003], ["C", 0.1655, 0.6644, 0.0121], ["C", 0.3328, 0.0007, 0.014], ["C", 0.1659, 0.1686, 0.0144], ["C", 0.3391, 0.5011, 0.0137], ["C", 0.5013, 0.8323, 0.0132], ["C", 0.5019, 0.3324, 0.0153], ["C", 0.6712, 0.669, 0.0136], ["C", 0.8331, 0.9991, 0.0129], ["C", 0.6653, 0.1635, 0.0145], ["C", 0.8314, 0.4987, 0.0126], ["C", 0.0029, 0.8366, 0.0132], ["C", 0.0004, 0.3334, 0.013], ["Si", 0.1661, 0.666, 0.0543], ["Si", 0.333, 1.0, 0.055], ["Si", 0.1661, 0.1668, 0.0552], ["Si", 0.3344, 0.5, 0.055], ["Si", 0.5005, 0.8331, 0.0549], ["Si", 0.5004, 0.3332, 0.0556], ["Si", 0.6677, 0.6674, 0.0549], ["Si", 0.8332, 0.9996, 0.0547], ["Si", 0.6663, 0.1661, 0.0553], ["Si", 0.833, 0.4998, 0.0545], ["Si", 0.0007, 0.8342, 0.0547], ["Si", 0.0001, 0.3335, 0.0546], ["C", 0.1667, 0.5, 0.0687], ["C", 0.3333, 0.8333, 0.0687], ["C", 0.1667, 1.0, 0.0687], ["C", 0.3333, 0.3333, 0.0687], ["C", 0.5, 0.6667, 0.0687], ["C", 0.5, 0.1667, 0.0687], ["C", 0.6667, 0.5, 0.0687], ["C", 0.8333, 0.8333, 0.0687], ["C", 0.6667, 1.0, 0.0687], ["C", 0.8333, 0.3333, 0.0687], ["C", 0.0, 0.6667, 0.0687], ["C", 0.0, 0.1667, 0.0687], ["Si", 0.1667, 0.5, 0.1101], ["Si", 0.3333, 0.8333, 0.1101], ["Si", 0.1667, 1.0, 0.1101], ["Si", 0.3333, 0.3333, 0.1101], ["Si", 0.5, 0.6667, 0.1101], ["Si", 0.5, 0.1667, 0.1101], ["Si", 0.6667, 0.5, 0.1101], ["Si", 0.8333, 0.8333, 0.1101], ["Si", 0.6667, 1.0, 0.1101], ["Si", 0.8333, 0.3333, 0.1101], ["Si", 0.0, 0.6667, 0.1101], ["Si", 0.0, 0.1667, 0.1101], ["C", 0.1667, 0.6667, 0.1239], ["C", 0.3333, 0.0, 0.1239], ["C", 0.1667, 0.1667, 0.1239], ["C", 0.3333, 0.5, 0.1239], ["C", 0.5, 0.8333, 0.1239], ["C", 0.5, 0.3333, 0.1239], ["C", 0.6667, 0.6667, 0.1239], ["C", 0.8333, 0.0, 0.1239], ["C", 0.6667, 0.1667, 0.1239], ["C", 0.8333, 0.5, 0.1239], ["C", 0.0, 0.8333, 0.1239], ["C", 0.0, 0.3333, 0.1239], ["Si", 0.1667, 0.6667, 0.1652], ["Si", 0.3333, 0.0, 0.1652], ["Si", 0.1667, 0.1667, 0.1652], ["Si", 0.3333, 0.5, 0.1652], ["Si", 0.5, 0.8333, 0.1652], ["Si", 0.5, 0.3333, 0.1652], ["Si", 0.6667, 0.6667, 0.1652], ["Si", 0.8333, 0.0, 0.1652], ["Si", 0.6667, 0.1667, 0.1652], ["Si", 0.8333, 0.5, 0.1652], ["Si", 0.0, 0.8333, 0.1652], ["Si", 0.0, 0.3333, 0.1652], ["C", 1.0, 0.5, 0.1789], ["C", 0.1667, 0.8333, 0.1789], ["C", 0.0, 0.0, 0.1789], ["C", 0.1667, 0.3333, 0.1789], ["C", 0.3333, 0.6667, 0.1789], ["C", 0.3333, 0.1667, 0.1789], ["C", 0.5, 0.5, 0.1789], ["C", 0.6667, 0.8333, 0.1789], ["C", 0.5, 1.0, 0.1789], ["C", 0.6667, 0.3333, 0.1789], ["C", 0.8333, 0.6667, 0.1789], ["C", 0.8333, 0.1667, 0.1789], ["Si", 1.0, 0.5, 0.2203], ["Si", 0.1667, 0.8333, 0.2203], ["Si", 0.0, 0.0, 0.2203], ["Si", 0.1667, 0.3333, 0.2203], ["Si", 0.3333, 0.6667, 0.2203], ["Si", 0.3333, 0.1667, 0.2203], ["Si", 0.5, 0.5, 0.2203], ["Si", 0.6667, 0.8333, 0.2203], ["Si", 0.5, 1.0, 0.2203], ["Si", 0.6667, 0.3333, 0.2203], ["Si", 0.8333, 0.6667, 0.2203], ["Si", 0.8333, 0.1667, 0.2203], ["C", 0.1667, 0.6667, 0.2341], ["C", 0.3333, 0.0, 0.2341], ["C", 0.1667, 0.1667, 0.2341], ["C", 0.3333, 0.5, 0.2341], ["C", 0.5, 0.8333, 0.2341], ["C", 0.5, 0.3333, 0.2341], ["C", 0.6667, 0.6667, 0.2341], ["C", 0.8333, 0.0, 0.2341], ["C", 0.6667, 0.1667, 0.2341], ["C", 0.8333, 0.5, 0.2341], ["C", 0.0, 0.8333, 0.2341], ["C", 0.0, 0.3333, 0.2341], ["H", 0.1667, 0.6667, 0.2575], ["H", 0.3333, 0.0, 0.2575], ["H", 0.1667, 0.1667, 0.2575], ["H", 0.3333, 0.5, 0.2575], ["H", 0.5, 0.8333, 0.2575], ["H", 0.5, 0.3333, 0.2575], ["H", 0.6667, 0.6667, 0.2575], ["H", 0.8333, 0.0, 0.2575], ["H", 0.6667, 0.1667, 0.2575], ["H", 0.8333, 0.5, 0.2575], ["H", 0.0, 0.8333, 0.2575], ["H", 0.0, 0.3333, 0.2575], ["La", 0.0464, 0.459, 0.7381], ["O", 0.5758, 0.6333, 0.8292], ["O", 0.5026, 0.8021, 0.7841], ["Dy", 0.4246, 0.8565, 0.8715], ["Dy", 0.8387, 0.347, 0.6608], ["Dy", 0.0437, 0.6934, 0.6695], ["La", 0.8692, 0.0329, 0.8611], ["O", 0.1808, 0.8458, 0.6353], ["O", 0.2316, 0.1054, 0.8937], ["O", 0.2798, 0.5484, 0.7527], ["O", 0.3535, 0.0172, 0.8463], ["O", 0.2454, 0.8002, 0.6974], ["O", 0.9798, 0.6665, 0.8463], ["O", 0.5324, 0.56, 0.7663], ["O", 0.8813, 0.0291, 0.7974], ["O", 0.2682, 0.6625, 0.8425], ["Dy", 0.6654, 0.9976, 0.6685], ["Dy", 0.1711, 0.6617, 0.9371], ["O", 0.9829, 0.4881, 0.9615], ["O", 0.3405, 0.6629, 0.9637], ["O", 0.8102, 0.4403, 0.8906], ["Dy", 0.7501, 0.4816, 0.9367], ["O", 0.8494, 0.6808, 0.9632], ["Dy", 0.6177, 0.1609, 0.7331], ["O", 0.9022, 0.8442, 0.8842], ["Dy", 0.3264, 0.2086, 0.8534], ["La", 0.3594, 0.0174, 0.6687], ["O", 0.3689, 0.2329, 0.6947], ["Dy", 0.5538, 0.4184, 0.6706], ["O", 0.0115, 0.5182, 0.6341], ["La", 0.1231, 0.1501, 0.6707], ["O", 0.1652, 0.8935, 0.7896], ["O", 0.6653, 0.8254, 0.9617], ["O", 0.1343, 0.3142, 0.709], ["Dy", 0.7649, 0.6062, 0.738], ["O", 0.6394, 0.2065, 0.8039], ["La", 0.3334, 0.3456, 0.7354], ["O", 0.3998, 0.0274, 0.7506], ["O", 0.1161, 0.473, 0.907], ["Dy", 0.5026, 0.7258, 0.736], ["O", 0.1053, 0.0725, 0.746], ["O", 0.6349, 0.9973, 0.8479], ["Dy", 0.0088, 0.6632, 0.7972], ["O", 0.5627, 0.3514, 0.8504], ["La", 0.4267, 0.9701, 0.799], ["Dy", 0.7005, 0.7829, 0.7934], ["Dy", 0.8843, 0.041, 0.7336], ["O", 0.9973, 0.6655, 0.7466], ["O", 0.6057, 0.9446, 0.7159], ["Dy", 0.8592, 0.8553, 0.932], ["O", 0.6734, 0.8391, 0.6372], ["O", 0.6499, 0.3074, 0.9649], ["O", 0.5117, 0.0029, 0.6352], ["O", 0.8398, 0.2125, 0.7507], ["Dy", 0.6649, 0.2208, 0.8629], ["O", 0.4608, 0.5497, 0.7016], ["O", 0.8612, 0.0665, 0.9112], ["O", 0.3328, 0.1864, 0.9667], ["O", 0.8304, 0.1701, 0.6363], ["La", 0.3372, 0.0536, 0.932], ["O", 0.6359, 0.3723, 0.7464], ["La", 0.5784, 0.4009, 0.7963], ["O", 0.3296, 0.1715, 0.6361], ["Dy", 0.6446, 0.0064, 0.9331], ["Dy", 0.1123, 0.0695, 0.7941], ["O", 0.6671, 0.3544, 0.6356], ["O", 0.173, 0.8376, 0.9632], ["La", 0.267, 0.5336, 0.6701], ["Dy", 0.0398, 0.5088, 0.8652], ["O", 0.2178, 0.8036, 0.8986], ["O", 0.0494, 0.8921, 0.6904], ["O", 0.769, 0.5928, 0.6899], ["Dy", 0.8303, 0.81, 0.6658], ["Dy", 0.0108, 0.2772, 0.9355], ["O", 0.4886, 0.5063, 0.6366], ["O", 0.7971, 0.6343, 0.7923], ["O", 0.3103, 0.2866, 0.8042], ["O", 0.0903, 0.0547, 0.8416], ["O", 0.5471, 0.0866, 0.9007], ["La", 0.7325, 0.6018, 0.8647], ["O", 0.0028, 0.0096, 0.9632], ["O", 0.0223, 0.4609, 0.7945], ["O", 0.859, 0.6753, 0.6347], ["Dy", 0.1143, 0.8862, 0.8676], ["O", 0.8232, 0.1642, 0.9644], ["O", 0.5175, 0.799, 0.9075], ["La", 0.34, 0.5619, 0.8041], ["O", 0.8669, 0.0189, 0.6869], ["O", 0.4906, 0.9937, 0.9649], ["Dy", 0.1675, 0.8941, 0.7343], ["O", 0.6454, 0.1922, 0.6863], ["O", 0.989, 0.9855, 0.6345], ["Dy", 0.4845, 0.617, 0.9349], ["O", 0.9002, 0.2781, 0.8497], ["O", 0.1655, 0.3388, 0.6365], ["O", 0.7512, 0.8103, 0.7445], ["O", 0.0135, 0.4906, 0.6901], ["O", 0.53, 0.4976, 0.9656], ["Dy", 0.8526, 0.2308, 0.8], ["O", 0.6698, 0.6132, 0.913], ["O", 0.3389, 0.6852, 0.6344], ["O", 0.1814, 0.348, 0.9645]]}, "structure_after_r2scan": {"lattice_angstrom": [[9.228, 5.328, 0.0], [-9.228, 5.328, 0.0], [0.0, 0.0, 45.722]], "sites_fractional": [["Si", 0.004, 0.5057, 0.5983], ["Si", 0.1706, 0.838, 0.5991], ["Si", 0.9977, 0.997, 0.599], ["Si", 0.1667, 0.3352, 0.6], ["Si", 0.3349, 0.6726, 0.5991], ["Si", 0.3337, 0.17, 0.6], ["Si", 0.4984, 0.504, 0.6004], ["Si", 0.6675, 0.8344, 0.6004], ["Si", 0.5036, 0.0024, 0.5988], ["Si", 0.6652, 0.3389, 0.5991], ["Si", 0.8398, 0.6688, 0.5991], ["Si", 0.8338, 0.1691, 0.5998], ["C", 0.169, 0.6712, 0.585], ["C", 0.337, 0.0045, 0.586], ["C", 0.1656, 0.1673, 0.5865], ["C", 0.3327, 0.5028, 0.5862], ["C", 0.5032, 0.8359, 0.5856], ["C", 0.4987, 0.3372, 0.586], ["C", 0.6693, 0.6686, 0.5869], ["C", 0.8327, 0.0019, 0.5862], ["C", 0.6684, 0.1714, 0.5861], ["C", 0.8345, 0.5011, 0.5852], ["C", 0.003, 0.8352, 0.5849], ["C", 0.0008, 0.3352, 0.5862], ["Si", 0.167, 0.6675, 0.5441], ["Si", 0.3339, 0.0008, 0.5445], ["Si", 0.1664, 0.1667, 0.5447], ["Si", 0.333, 0.5002, 0.5447], ["Si", 0.5008, 0.8335, 0.5444], ["Si", 0.4995, 0.334, 0.5446], ["Si", 0.667, 0.6669, 0.5449], ["Si", 0.8328, 0.0002, 0.5446], ["Si", 0.667, 0.1676, 0.5445], ["Si", 0.8334, 0.5, 0.5442], ["Si", 0.0006, 0.8335, 0.5441], ["Si", 0.0, 0.3333, 0.5445], ["C", 0.1667, 0.5, 0.5306], ["C", 0.3333, 0.8333, 0.5306], ["C", 0.1667, 1.0, 0.5306], ["C", 0.3333, 0.3333, 0.5306], ["C", 0.5, 0.6667, 0.5306], ["C", 0.5, 0.1667, 0.5306], ["C", 0.6667, 0.5, 0.5306], ["C", 0.8333, 0.8333, 0.5306], ["C", 0.6667, 1.0, 0.5306], ["C", 0.8333, 0.3333, 0.5306], ["C", 0.0, 0.6667, 0.5306], ["C", 0.0, 0.1667, 0.5306], ["Si", 0.1667, 0.5, 0.4892], ["Si", 0.3333, 0.8333, 0.4892], ["Si", 0.1667, 1.0, 0.4892], ["Si", 0.3333, 0.3333, 0.4892], ["Si", 0.5, 0.6667, 0.4892], ["Si", 0.5, 0.1667, 0.4892], ["Si", 0.6667, 0.5, 0.4892], ["Si", 0.8333, 0.8333, 0.4892], ["Si", 0.6667, 1.0, 0.4892], ["Si", 0.8333, 0.3333, 0.4892], ["Si", 0.0, 0.6667, 0.4892], ["Si", 0.0, 0.1667, 0.4892], ["C", 0.1667, 0.6667, 0.4754], ["C", 0.3333, 0.0, 0.4754], ["C", 0.1667, 0.1667, 0.4754], ["C", 0.3333, 0.5, 0.4754], ["C", 0.5, 0.8333, 0.4754], ["C", 0.5, 0.3333, 0.4754], ["C", 0.6667, 0.6667, 0.4754], ["C", 0.8333, 0.0, 0.4754], ["C", 0.6667, 0.1667, 0.4754], ["C", 0.8333, 0.5, 0.4754], ["C", 0.0, 0.8333, 0.4754], ["C", 0.0, 0.3333, 0.4754], ["Si", 0.1667, 0.6667, 0.4341], ["Si", 0.3333, 0.0, 0.4341], ["Si", 0.1667, 0.1667, 0.4341], ["Si", 0.3333, 0.5, 0.4341], ["Si", 0.5, 0.8333, 0.4341], ["Si", 0.5, 0.3333, 0.4341], ["Si", 0.6667, 0.6667, 0.4341], ["Si", 0.8333, 0.0, 0.4341], ["Si", 0.6667, 0.1667, 0.4341], ["Si", 0.8333, 0.5, 0.4341], ["Si", 0.0, 0.8333, 0.4341], ["Si", 0.0, 0.3333, 0.4341], ["C", 1.0, 0.5, 0.4205], ["C", 0.1667, 0.8333, 0.4205], ["C", 0.0, 0.0, 0.4205], ["C", 0.1667, 0.3333, 0.4205], ["C", 0.3333, 0.6667, 0.4205], ["C", 0.3333, 0.1667, 0.4205], ["C", 0.5, 0.5, 0.4205], ["C", 0.6667, 0.8333, 0.4205], ["C", 0.5, 1.0, 0.4205], ["C", 0.6667, 0.3333, 0.4205], ["C", 0.8333, 0.6667, 0.4205], ["C", 0.8333, 0.1667, 0.4205], ["Si", 1.0, 0.5, 0.3791], ["Si", 0.1667, 0.8333, 0.3791], ["Si", 0.0, 0.0, 0.3791], ["Si", 0.1667, 0.3333, 0.3791], ["Si", 0.3333, 0.6667, 0.3791], ["Si", 0.3333, 0.1667, 0.3791], ["Si", 0.5, 0.5, 0.3791], ["Si", 0.6667, 0.8333, 0.3791], ["Si", 0.5, 1.0, 0.3791], ["Si", 0.6667, 0.3333, 0.3791], ["Si", 0.8333, 0.6667, 0.3791], ["Si", 0.8333, 0.1667, 0.3791], ["C", 0.1667, 0.6667, 0.3653], ["C", 0.3333, 0.0, 0.3653], ["C", 0.1667, 0.1667, 0.3653], ["C", 0.3333, 0.5, 0.3653], ["C", 0.5, 0.8333, 0.3653], ["C", 0.5, 0.3333, 0.3653], ["C", 0.6667, 0.6667, 0.3653], ["C", 0.8333, 0.0, 0.3653], ["C", 0.6667, 0.1667, 0.3653], ["C", 0.8333, 0.5, 0.3653], ["C", 0.0, 0.8333, 0.3653], ["C", 0.0, 0.3333, 0.3653], ["H", 0.1667, 0.6667, 0.3419], ["H", 0.3333, 0.0, 0.3419], ["H", 0.1667, 0.1667, 0.3419], ["H", 0.3333, 0.5, 0.3419], ["H", 0.5, 0.8333, 0.3419], ["H", 0.5, 0.3333, 0.3419], ["H", 0.6667, 0.6667, 0.3419], ["H", 0.8333, 0.0, 0.3419], ["H", 0.6667, 0.1667, 0.3419], ["H", 0.8333, 0.5, 0.3419], ["H", 0.0, 0.8333, 0.3419], ["H", 0.0, 0.3333, 0.3419], ["Si", 0.9929, 0.4931, 0.9985], ["Si", 0.1665, 0.8336, 0.9992], ["Si", 0.0016, 0.0025, 0.9989], ["Si", 0.1709, 0.3342, 0.9998], ["Si", 0.3344, 0.6632, 0.0003], ["Si", 0.3318, 0.1692, 0.0012], ["Si", 0.5059, 0.4952, 0.0008], ["Si", 0.6658, 0.8297, 0.9993], ["Si", 0.4958, 0.9968, 0.0005], ["Si", 0.6587, 0.3229, 0.0002], ["Si", 0.8366, 0.669, 0.9996], ["Si", 0.8286, 0.163, 0.0003], ["C", 0.164, 0.6626, 0.012], ["C", 0.3311, 0.9989, 0.0138], ["C", 0.1644, 0.1666, 0.0142], ["C", 0.3375, 0.4993, 0.0137], ["C", 0.4998, 0.8308, 0.0133], ["C", 0.4997, 0.33, 0.0153], ["C", 0.6696, 0.6672, 0.0135], ["C", 0.8316, 0.9972, 0.0128], ["C", 0.6638, 0.1617, 0.0144], ["C", 0.8296, 0.4969, 0.0124], ["C", 0.0015, 0.8347, 0.0131], ["C", 0.9988, 0.3311, 0.0127], ["Si", 0.1657, 0.6656, 0.0544], ["Si", 0.3327, 0.9997, 0.055], ["Si", 0.1658, 0.1664, 0.0551], ["Si", 0.3342, 0.4996, 0.055], ["Si", 0.5003, 0.8328, 0.0549], ["Si", 0.5, 0.3327, 0.0556], ["Si", 0.6674, 0.6672, 0.0549], ["Si", 0.8328, 0.9991, 0.0546], ["Si", 0.6659, 0.1657, 0.0553], ["Si", 0.8325, 0.4994, 0.0545], ["Si", 0.0004, 0.8339, 0.0547], ["Si", 0.9997, 0.333, 0.0546], ["C", 0.1667, 0.5, 0.0687], ["C", 0.3333, 0.8333, 0.0687], ["C", 0.1667, 1.0, 0.0687], ["C", 0.3333, 0.3333, 0.0687], ["C", 0.5, 0.6667, 0.0687], ["C", 0.5, 0.1667, 0.0687], ["C", 0.6667, 0.5, 0.0687], ["C", 0.8333, 0.8333, 0.0687], ["C", 0.6667, 1.0, 0.0687], ["C", 0.8333, 0.3333, 0.0687], ["C", 0.0, 0.6667, 0.0687], ["C", 0.0, 0.1667, 0.0687], ["Si", 0.1667, 0.5, 0.1101], ["Si", 0.3333, 0.8333, 0.1101], ["Si", 0.1667, 1.0, 0.1101], ["Si", 0.3333, 0.3333, 0.1101], ["Si", 0.5, 0.6667, 0.1101], ["Si", 0.5, 0.1667, 0.1101], ["Si", 0.6667, 0.5, 0.1101], ["Si", 0.8333, 0.8333, 0.1101], ["Si", 0.6667, 1.0, 0.1101], ["Si", 0.8333, 0.3333, 0.1101], ["Si", 0.0, 0.6667, 0.1101], ["Si", 0.0, 0.1667, 0.1101], ["C", 0.1667, 0.6667, 0.1239], ["C", 0.3333, 0.0, 0.1239], ["C", 0.1667, 0.1667, 0.1239], ["C", 0.3333, 0.5, 0.1239], ["C", 0.5, 0.8333, 0.1239], ["C", 0.5, 0.3333, 0.1239], ["C", 0.6667, 0.6667, 0.1239], ["C", 0.8333, 0.0, 0.1239], ["C", 0.6667, 0.1667, 0.1239], ["C", 0.8333, 0.5, 0.1239], ["C", 0.0, 0.8333, 0.1239], ["C", 0.0, 0.3333, 0.1239], ["Si", 0.1667, 0.6667, 0.1652], ["Si", 0.3333, 0.0, 0.1652], ["Si", 0.1667, 0.1667, 0.1652], ["Si", 0.3333, 0.5, 0.1652], ["Si", 0.5, 0.8333, 0.1652], ["Si", 0.5, 0.3333, 0.1652], ["Si", 0.6667, 0.6667, 0.1652], ["Si", 0.8333, 0.0, 0.1652], ["Si", 0.6667, 0.1667, 0.1652], ["Si", 0.8333, 0.5, 0.1652], ["Si", 0.0, 0.8333, 0.1652], ["Si", 0.0, 0.3333, 0.1652], ["C", 1.0, 0.5, 0.1789], ["C", 0.1667, 0.8333, 0.1789], ["C", 0.0, 0.0, 0.1789], ["C", 0.1667, 0.3333, 0.1789], ["C", 0.3333, 0.6667, 0.1789], ["C", 0.3333, 0.1667, 0.1789], ["C", 0.5, 0.5, 0.1789], ["C", 0.6667, 0.8333, 0.1789], ["C", 0.5, 1.0, 0.1789], ["C", 0.6667, 0.3333, 0.1789], ["C", 0.8333, 0.6667, 0.1789], ["C", 0.8333, 0.1667, 0.1789], ["Si", 1.0, 0.5, 0.2203], ["Si", 0.1667, 0.8333, 0.2203], ["Si", 0.0, 0.0, 0.2203], ["Si", 0.1667, 0.3333, 0.2203], ["Si", 0.3333, 0.6667, 0.2203], ["Si", 0.3333, 0.1667, 0.2203], ["Si", 0.5, 0.5, 0.2203], ["Si", 0.6667, 0.8333, 0.2203], ["Si", 0.5, 1.0, 0.2203], ["Si", 0.6667, 0.3333, 0.2203], ["Si", 0.8333, 0.6667, 0.2203], ["Si", 0.8333, 0.1667, 0.2203], ["C", 0.1667, 0.6667, 0.2341], ["C", 0.3333, 0.0, 0.2341], ["C", 0.1667, 0.1667, 0.2341], ["C", 0.3333, 0.5, 0.2341], ["C", 0.5, 0.8333, 0.2341], ["C", 0.5, 0.3333, 0.2341], ["C", 0.6667, 0.6667, 0.2341], ["C", 0.8333, 0.0, 0.2341], ["C", 0.6667, 0.1667, 0.2341], ["C", 0.8333, 0.5, 0.2341], ["C", 0.0, 0.8333, 0.2341], ["C", 0.0, 0.3333, 0.2341], ["H", 0.1667, 0.6667, 0.2575], ["H", 0.3333, 0.0, 0.2575], ["H", 0.1667, 0.1667, 0.2575], ["H", 0.3333, 0.5, 0.2575], ["H", 0.5, 0.8333, 0.2575], ["H", 0.5, 0.3333, 0.2575], ["H", 0.6667, 0.6667, 0.2575], ["H", 0.8333, 0.0, 0.2575], ["H", 0.6667, 0.1667, 0.2575], ["H", 0.8333, 0.5, 0.2575], ["H", 0.0, 0.8333, 0.2575], ["H", 0.0, 0.3333, 0.2575], ["La", 0.0384, 0.4476, 0.738], ["O", 0.5663, 0.6178, 0.8286], ["O", 0.4976, 0.7903, 0.784], ["Dy", 0.4183, 0.8484, 0.8719], ["Dy", 0.8325, 0.3478, 0.661], ["Dy", 0.0468, 0.6933, 0.6687], ["La", 0.8626, 0.0249, 0.8617], ["O", 0.181, 0.8459, 0.635], ["O", 0.2275, 0.0976, 0.8934], ["O", 0.2734, 0.5397, 0.7532], ["O", 0.3476, 0.0095, 0.846], ["O", 0.2462, 0.8025, 0.6972], ["O", 0.9707, 0.6569, 0.8464], ["O", 0.5296, 0.5518, 0.7657], ["O", 0.8741, 0.0166, 0.7974], ["O", 0.2607, 0.6597, 0.8409], ["Dy", 0.6673, 0.9961, 0.6678], ["Dy", 0.1689, 0.655, 0.9377], ["O", 0.9795, 0.4837, 0.9613], ["O", 0.3395, 0.6608, 0.9639], ["O", 0.8074, 0.432, 0.8907], ["Dy", 0.7482, 0.4782, 0.9374], ["O", 0.8473, 0.6785, 0.963], ["Dy", 0.6127, 0.15, 0.7334], ["O", 0.8961, 0.8353, 0.8846], ["Dy", 0.3209, 0.1974, 0.8532], ["La", 0.3629, 0.0166, 0.6678], ["O", 0.3618, 0.2225, 0.695], ["Dy", 0.5439, 0.4093, 0.6697], ["O", 0.0095, 0.514, 0.6342], ["La", 0.1166, 0.1411, 0.6702], ["O", 0.1571, 0.8826, 0.7898], ["O", 0.6615, 0.821, 0.9614], ["O", 0.1309, 0.3101, 0.7084], ["Dy", 0.7624, 0.5961, 0.7374], ["O", 0.6332, 0.1953, 0.804], ["La", 0.3249, 0.336, 0.735], ["O", 0.3948, 0.0185, 0.7515], ["O", 0.1153, 0.4679, 0.9068], ["Dy", 0.498, 0.7151, 0.7359], ["O", 0.0968, 0.0634, 0.7458], ["O", 0.6269, 0.9868, 0.8473], ["Dy", 0.0043, 0.6525, 0.7977], ["O", 0.5581, 0.3413, 0.8502], ["La", 0.4207, 0.9574, 0.7995], ["Dy", 0.6947, 0.7707, 0.7934], ["Dy", 0.8734, 0.0265, 0.7333], ["O", 0.9944, 0.6584, 0.7469], ["O", 0.6092, 0.9383, 0.716], ["Dy", 0.854, 0.8503, 0.9327], ["O", 0.6726, 0.8374, 0.637], ["O", 0.6466, 0.3029, 0.9647], ["O", 0.5138, 0.0025, 0.6348], ["O", 0.8343, 0.2005, 0.7508], ["Dy", 0.6589, 0.2106, 0.8628], ["O", 0.4552, 0.5425, 0.7015], ["O", 0.8562, 0.0607, 0.9108], ["O", 0.3303, 0.1826, 0.9663], ["O", 0.8288, 0.1723, 0.6366], ["La", 0.3313, 0.0455, 0.9327], ["O", 0.6375, 0.3641, 0.7467], ["La", 0.5736, 0.3919, 0.796], ["O", 0.3332, 0.1737, 0.6361], ["Dy", 0.6401, 0.0006, 0.9334], ["Dy", 0.1054, 0.058, 0.794], ["O", 0.6627, 0.3515, 0.6353], ["O", 0.1696, 0.8326, 0.9629], ["La", 0.2608, 0.5273, 0.6692], ["Dy", 0.0299, 0.499, 0.8661], ["O", 0.2098, 0.7944, 0.8985], ["O", 0.0367, 0.8792, 0.6911], ["O", 0.7584, 0.5788, 0.6895], ["Dy", 0.8221, 0.799, 0.6656], ["Dy", 0.0063, 0.2726, 0.936], ["O", 0.4897, 0.5069, 0.6363], ["O", 0.7927, 0.6238, 0.7926], ["O", 0.3037, 0.2744, 0.8033], ["O", 0.0837, 0.0468, 0.8416], ["O", 0.5412, 0.0774, 0.9002], ["La", 0.7249, 0.5907, 0.8652], ["O", 0.9986, 0.0065, 0.963], ["O", 0.0121, 0.4476, 0.7941], ["O", 0.8603, 0.6725, 0.6347], ["Dy", 0.1072, 0.8772, 0.8677], ["O", 0.8191, 0.1597, 0.9642], ["O", 0.5125, 0.7931, 0.9074], ["La", 0.3329, 0.5516, 0.8043], ["O", 0.8656, 0.0134, 0.6867], ["O", 0.4873, 0.9894, 0.9648], ["Dy", 0.1618, 0.8866, 0.7341], ["O", 0.6401, 0.1844, 0.6867], ["O", 0.984, 0.9784, 0.6345], ["Dy", 0.4807, 0.6124, 0.9358], ["O", 0.8942, 0.2701, 0.8496], ["O", 0.1637, 0.3335, 0.6364], ["O", 0.744, 0.7967, 0.7446], ["O", 0.0101, 0.4901, 0.6906], ["O", 0.5309, 0.4956, 0.9657], ["Dy", 0.8452, 0.2181, 0.8001], ["O", 0.6622, 0.6035, 0.9126], ["O", 0.336, 0.6832, 0.6346], ["O", 0.1798, 0.3469, 0.9642]]}, "definitions": "The barrier for holes is the channel's valence edge less the insulator's, and that for electrons is the insulator's conduction edge less the channel's. By our own rule, the glass's valence edge passes over one filled level for every 20 anions, which in oxides usually puts it 0.2 to 0.7 eV under the highest, and with nitrogen can put it further. Its conduction edge passes over up to as many empty levels that are spread over fewer than ten atoms.", "notes_on_the_results": {"caveats": ["Half or more of this design's stacks partly crystallised, so its mean barriers aren't those of a wholly amorphous insulator."]}, "run_times": ["r²SCAN and HSE06 on the channel's crystal in our DFT code (8 atoms): 8 s on 16 vCPUs (Intel Xeon).", "melt, quench and vibrations of the glass with PET-MAD, 6 runs (100 atoms): 828 to 2,396 s each on 4 vCPUs (AMD EPYC, Intel Xeon).", "r²SCAN relaxation of the glass in our DFT code, 6 runs (100 atoms): 415 to 586 s each on 16 vCPUs (AMD EPYC, Intel Xeon).", "levels of the glass in our DFT code, once with HSE06 and twice with dielectric-dependent PBE0, 6 runs (100 atoms): 268 to 704 s each on 16 vCPUs (AMD EPYC, Intel Xeon).", "melt and quench of the insulator on the channel with PET-MAD, 10 runs (270 atoms): 791 to 1,910 s each on 16 vCPUs (AMD EPYC, Intel Xeon).", "r²SCAN relaxation of the stack in our DFT code, 10 runs (366 atoms): 298 to 486 s each on 16 vCPUs (AMD EPYC, Intel Xeon)."]}